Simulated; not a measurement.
{"formula": "C22H18Cl2N2Pd", "space_group": "P-1", "property": "spin–orbit splittings at the band edges", "method": {"name": "r²SCAN with spin–orbit coupling", "program": "dft", "known_error": "In our tests on 11 semiconductors with no atom heavier than tellurium, r²SCAN's split-off energies were typically 5% under the measured ones (in Carrier and Wei, arXiv:cond-mat/0403409), while its gaps are usually too narrow, and its spin splittings have had only one test against measurement (Sakano et al., arXiv:1205.3005)."}, "notes": ["The bands, and so the gap, were made self-consistent with spin–orbit coupling, with no atom moved.", "The crystal has an inversion, which with time reversal keeps every level twofold, so no band's spins are split.", "Coordinates of k are in the reciprocal axes of the conventional cell.", "The remaining notes are on the crystal's structure and ground state.", "In a crystal of molecules, the gap in r²SCAN+rVV10 was typically 35 to 45% narrower than by G₀W₀ in our tests."], "values": {"r²SCAN_gap_without_the_coupling_eV": 2.64, "r²SCAN_gap_with_the_coupling_eV": 2.58, "valence_top_at": "zone-boundary point k = (0.5, 0, −0.5)", "conduction_bottom_at": "near k = (−0.25, 0.38, 0.29)", "valence_spin_splitting_meV": 0, "valence_spin_splitting_coefficient_α_eV_Å": 0, "conduction_spin_splitting_meV": 0, "conduction_spin_splitting_coefficient_α_eV_Å": 0}, "structure": {"cell": {"a": 6.888, "b": 7.898, "c": 9.614, "alpha": 77.65, "beta": 88.48, "gamma": 68.79}, "sites": [["N", "2i", 0.1531, 0.7226, 0.0226], ["H", "2i", 0.0651, 0.7571, 0.8127], ["H", "2i", 0.1699, 0.4808, 0.4147], ["H", "2i", 0.1706, 0.6167, 0.6218], ["H", "2i", 0.2145, 0.4136, 0.8169], ["H", "2i", 0.2608, 0.8989, 0.5972], ["H", "2i", 0.3671, 0.8974, 0.1557], ["H", "2i", 0.3714, 0.0314, 0.3644], ["H", "2i", 0.3959, 0.196, 0.0411], ["H", "2i", 0.4215, 0.3249, 0.2518], ["Pd", "1a", 0, 0, 0], ["C", "2i", 0.144, 0.6543, 0.9074], ["C", "2i", 0.2136, 0.6018, 0.4034], ["C", "2i", 0.2134, 0.6792, 0.52], ["C", "2i", 0.2273, 0.4663, 0.91], ["C", "2i", 0.2497, 0.6064, 0.1458], ["C", "2i", 0.2618, 0.6837, 0.2701], ["C", "2i", 0.2658, 0.8361, 0.5065], ["C", "2i", 0.3262, 0.3442, 0.0358], ["C", "2i", 0.32, 0.8383, 0.2573], ["C", "2i", 0.3233, 0.9129, 0.3752], ["C", "2i", 0.3382, 0.4151, 0.1536], ["Cl", "2i", 0.2343, 0.0513, 0.8333]], "relaxed_in": "r²SCAN+rVV10", "starting_structure": "a measured one from the Crystallography Open Database"}, "ground_state": {"method": "r²SCAN+rVV10", "program": "dft", "energy_above_hull_meV_per_atom": 206, "magnetic_order": "none"}, "notes_on_the_results": {"notes": ["Without the coupling, neither edge is a threefold level that lies clear of the other bands, so no split-off energy is given."]}, "run_times": {"this_property": ["r²SCAN single point, 2 runs (45 atoms): 8 s (24 k-points) and 16 s (96 k-points) on 16 vCPUs (AMD EPYC).", "r²SCAN single point with band energies, 2 runs (45 atoms, 24 k-points): 23 s (bands at 106 k-points) and 26 s (bands at 67 k-points) on 16 vCPUs.", "r²SCAN+SOC single point with band energies (45 atoms, 24 k-points, with a search for the band edges over many further k-points): 24 s on 16 vCPUs (AMD EPYC).", "Together these used 26 vCPU-minutes."]}}